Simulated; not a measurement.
{"formula": "LiBaHgF6", "space_group": "P312", "property": "plasma frequency and Fermi velocity", "method": {"name": "r²SCAN", "program": "The DFT code and BoltzTraP2 26.3.1", "known_error": "In our tests on 28 metals, its plasma frequencies missed the measured ones by 13% in the median and were mostly too high, most of all in the magnets Fe and FeSn, at 1.7 and 2.6 times the measured."}, "notes": ["BoltzTraP2 interpolated the bands from 465 irreducible k-points. The sums over the Fermi surface are at 300 K, without spin–orbit coupling. The plasma frequency is Drude's, unscreened. All electrons are taken to have one mean free path λ, which isn't calculated. Correlations that make electrons heavier are left out.", "These are the figures of the magnetic order that is given, and can change much with that order.", "The remaining notes are on the crystal's structure and ground state.", "Without a U, r²SCAN can turn an insulating oxide or halide with moments into a metal.", "r²SCAN can give a metal moments that are too large, or that the real one lacks, and can choose the wrong order."], "caution": "The crystal's structure or ground state is in some doubt; see the notes after the results.", "values": {"plasma_frequency_eV": 0.55, "rms_fermi_velocity_1e5_m_per_s": 0.46, "resistivity_times_mean_free_path_1e-16_ohm_m2": 86.4, "lowest_plasma_frequency_eV": 0.36, "highest_plasma_frequency_eV": 0.63, "resistivity_times_mean_free_path_along_best_axis_1e-16_ohm_m2": 69.7, "resistivity_times_mean_free_path_along_worst_axis_1e-16_ohm_m2": 166, "spin_polarisation_of_current_percent": -100}, "structure": {"cell": {"a": 5.489, "c": 5.642}, "sites": [["Li", "1a", 0, 0, 0], ["Ba", "1d", "1/3", "2/3", 0.5], ["Hg", "1e", "2/3", "1/3", 0], ["F", "6l", 0.3137, 0.0305, 0.7874]], "relaxed_in": "r²SCAN", "starting_structure": "a calculated one from the Alexandria database"}, "ground_state": {"method": "r²SCAN", "program": "dft", "energy_above_hull_meV_per_atom": 76, "magnetic_order": "ferromagnetic", "kind_of_order_is_decided_in_this_method": false}, "notes_on_the_results": {"notes": ["The plasma frequency is 0.63 eV in the ab plane and 0.36 along c, with a root mean square of 0.55.", "The resistivity times λ is 69.7 × 10⁻¹⁶ Ω m² in the ab plane and 166 along c, with a harmonic mean of 86.4.", "The mean plasma frequency is 0.00 eV for the majority spin and 0.55 eV for the minority spin, which add in squares. In these sums the two spins have 0.00 and 0.89 states per eV and atom. With one relaxation time, the current's spin polarisation is 100%, in favour of the minority spin.", "The remaining notes are on the crystal's structure and ground state.", "The magnetic order is undecided, since the lowest states are too close to rank with confidence.", "The Hg ions lie on a symmetry axis and, by a rough count from the net moment, may have their d level partly filled. Uniform strains that split it led to no clearly lower state, but no run started from a Jahn–Teller distortion that alternates from ion to ion. So r²SCAN could have missed a gap that needs such a distortion, or an order of the orbitals or charges."]}, "run_times": {"this_property": ["r²SCAN single point with band energies, 4 runs (9 atoms, 768 k-points, spin-polarised): from 34 s (bands at 81 k-points) to 75 s (bands at 465 k-points) on 16 vCPUs (Intel Xeon), summing to 3.5 min.", "BoltzTraP2, band interpolation and Boltzmann transport, 3 runs (9 atoms, 2 bands): from 2 s (81 irreducible k-points) to 4 s (465 irreducible k-points) on 4 vCPUs (AMD EPYC), summing to 9 s.", "Together these used 57 vCPU-minutes."]}}